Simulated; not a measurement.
{"material": "amorphous SiO₂/largely crystalline HfO₂ with an oxide layer of 50% Al and 50% In", "family": "dipole layers between amorphous silica and largely crystalline hafnia", "design": {"dopant": "Al", "codopant": "In", "share": 50}, "added_cations_1e14_per_cm2": {"Al": 3.63, "In": 3.63}, "method": "Learned potentials made this structure. NEP89 quenched the two films, and PET-MAD relaxed them, and then, with every mass set to 25 u, melted the middle of the stack at 5000 K, held it at 3200 K for 4.5 ps, cooled it to 1400 K in 9 ps and then to 100 K, and relaxed it. r²SCAN at 500 eV (PAW, Γ point, dipole correction) then relaxed it for up to 12 steps, towards 0.12 eV/Å. Atoms tagged 0 stayed where the potentials put them, and those tagged 2 moved as one body. The undoped stacks' and crystalline oxides' values were calculated beforehand in the DFT code, with the same PAW files. A threshold shift is the vacuum step of a blank, which is the same stack with a layer of HfO₂, less this stack's.", "check_against_measurements": "This method missed its check: for six elements, differences between mean shifts were 0.32 V off, where 0.25 was allowed and predicting no change gives 0.44. That supports a large change's direction, and not its size. The other quantities are unchecked. Measured with Al alone, in other stacks: +40 mV for each 10¹⁴/cm² (Suarez-Segovia et al., IEEE Electron Device Letters), and +0.12 V for 0.56 nm of its oxide (Zheng et al., IEEE Transactions on Electron Devices, 2022). No measured shift was compared for In.", "limits": "There is no silicon channel, gate metal or fixed charge, and the layer was put at the interface by hand. The potentials have no explicit long-range electrostatics. PET-MAD's energies favour large dipoles more than r²SCAN's do, so it probably exaggerates differences between layers. The slab's free faces can set its gap. The melt's height is fixed by an assumed volume for each oxide, which the added thickness mostly repeats.", "note": "This is one small glass. Its step scatters from glass to glass by 0.6 to 1.2 V, depending on the layer, so only the mean of many is a prediction. A state's shares are as the DFT code divides it among the atoms, and another division would give other shares.", "zero_of_the_shifts": "The blank only adds HfO₂ to HfO₂, which should shift nothing, yet its vacuum step lies 0.26 ± 0.05 V from that of the stack with no layer, for an unknown cause. So the zero of these shifts is unsure by about that much, and those from the blank were mostly more negative than the measured ones.", "threshold_shift_of_all_cells_V": {"mean": 0.037, "standard_error": 0.075, "cells": 128, "mean_from_the_stack_with_no_layer": 0.302}, "r2SCAN": {"vacuum_step_hafnia_less_silica_eV": -2.141, "slab_gap_eV": 3.341, "highest_filled_state_shares": {"O": 0.96, "Si": 0.0, "Hf": 0.03, "In": 0.01, "Al": 0.0}, "lowest_empty_state_shares": {"O": 0.53, "Si": 0.0, "Hf": 0.14, "In": 0.33, "Al": 0.0}, "threshold_shift_V": 0.865, "largest_force_left_eV_per_angstrom": 0.164, "dopants": {"Al": {"effective_coordination_number": 3.98, "oxygen_bond_angstrom": 1.779, "share_of_its_oxygens_on_Si": 0.64, "share_of_its_oxygens_on_Hf": 0.36}, "In": {"effective_coordination_number": 5.11, "oxygen_bond_angstrom": 2.152, "share_of_its_oxygens_on_Si": 0.18, "share_of_its_oxygens_on_Hf": 0.82}}, "Si_O_Si_bridges": 40, "oxygens_on_one_Si": 16, "O_O_bonds": 0}, "structure_from_the_learned_potentials": {"cell_angstrom": [10.5, 10.5, 29.0], "elements": "O O O O O O Si O Si Si Si O O O O O Si Si Si O O O O O O Si Si Si O O O Si O O O O Si O O O O Si O O O O Si Si O O Si Si O O Si O O O O O Si Si Si Si O O O Si O O O Si O O Hf O O Hf Hf Hf O O O Hf O O O O Hf O O O Hf O O Hf O O O O Hf O Hf O O Hf O O O O O O Hf Hf Hf O Hf Hf O O O Hf Hf O Hf O O O Hf O Hf O O O O O O O O Hf Hf O O Hf O In Al O O Al Al O O O O In In Al O O O O O In", "tags": "01000110010010111010110110011101111010000110111101110000110000011010101022221112112112212212212122211122122221112211111112221112121121212122221111111111111111111111", "positions_angstrom": [[2.609, 7.785, 8.429], [7.326, 4.642, 11.399], [5.663, 5.964, 8.646], [4.306, 8.141, 6.481], [8.296, 1.01, 6.318], [10.154, 8.615, 13.13], [9.266, 2.254, 12.142], [8.242, 5.737, 7.641], [5.286, 4.387, 8.58], [8.6, 5.575, 10.879], [10.488, 8.053, 6.595], [6.395, 3.799, 7.571], [2.527, 9.641, 15.064], [2.153, 3.563, 5.861], [5.285, 3.773, 10.061], [1.64, 0.808, 9.616], [9.418, 1.347, 15.1], [8.825, 5.439, 6.155], [1.26, 7.313, 9.223], [3.838, 4.085, 7.918], [3.924, 1.624, 9.165], [1.837, 6.494, 18.675], [0.274, 1.742, 6.151], [5.526, 2.726, 12.403], [2.119, 9.2, 12.486], [6.728, 1.001, 6.648], [0.624, 3.317, 6.395], [2.658, 1.942, 10.18], [0.986, 7.677, 10.763], [10.35, 9.89, 10.846], [6.477, 1.127, 8.276], [5.198, 0.627, 9.155], [3.91, 7.724, 19.34], [5.722, 0.568, 10.678], [4.877, 5.256, 12.235], [6.797, 8.0, 7.665], [0.74, 4.324, 9.438], [1.538, 8.068, 6.077], [9.853, 0.628, 8.346], [2.889, 5.972, 6.406], [6.051, 10.086, 6.224], [4.08, 5.515, 13.644], [10.158, 1.897, 10.834], [4.785, 4.361, 5.501], [1.861, 3.376, 10.147], [1.466, 5.728, 9.241], [2.983, 0.718, 15.195], [0.055, 0.651, 9.851], [9.567, 6.902, 5.857], [9.769, 4.681, 10.12], [6.435, 1.36, 11.863], [0.665, 8.865, 11.844], [9.976, 4.324, 5.825], [4.895, 9.647, 8.546], [7.15, 6.618, 8.458], [6.222, 2.207, 5.664], [4.866, 8.656, 14.198], [2.068, 4.467, 17.121], [7.487, 4.775, 5.392], [0.604, 3.731, 7.95], [3.409, 4.463, 6.384], [5.507, 8.925, 7.227], [6.265, 3.812, 5.95], [5.808, 4.17, 11.529], [6.658, 0.345, 13.03], [0.049, 7.833, 8.247], [9.612, 3.685, 12.768], [2.859, 7.511, 6.846], [9.084, 6.264, 12.235], [9.984, 9.557, 6.246], [7.8, 2.064, 11.459], [9.77, 0.587, 6.739], [8.958, 3.583, 21.594], [1.965, 8.834, 21.601], [7.208, 10.248, 22.079], [3.708, 1.188, 23.608], [10.496, 4.675, 19.956], [2.837, 0.963, 18.684], [8.286, 3.453, 16.782], [5.46, 2.335, 23.182], [10.223, 7.513, 19.386], [4.446, 0.912, 14.42], [3.714, 8.879, 23.559], [3.804, 6.379, 17.817], [8.164, 6.958, 14.965], [1.961, 6.112, 21.791], [7.211, 6.439, 23.603], [5.12, 4.944, 17.668], [7.21, 4.998, 22.078], [1.961, 3.584, 21.597], [0.359, 5.242, 14.938], [5.463, 3.581, 21.595], [3.71, 10.247, 22.083], [3.402, 4.018, 13.957], [8.96, 8.832, 21.597], [9.127, 5.228, 13.947], [0.212, 6.439, 23.606], [5.459, 0.861, 21.794], [7.21, 1.189, 23.604], [2.192, 1.819, 14.276], [1.856, 8.37, 19.568], [1.91, 9.504, 17.924], [8.959, 2.336, 23.179], [3.712, 3.63, 23.553], [1.296, 2.178, 19.176], [1.962, 7.583, 23.183], [1.961, 0.862, 21.793], [0.21, 1.19, 23.606], [3.712, 6.437, 23.604], [8.869, 1.964, 18.396], [7.138, 9.321, 15.154], [7.509, 7.604, 19.352], [0.21, 10.249, 22.082], [3.711, 4.998, 22.077], [9.245, 8.759, 14.858], [6.627, 2.783, 17.799], [5.466, 3.812, 19.204], [5.658, 8.771, 19.191], [7.259, 4.813, 19.939], [5.526, 7.618, 17.31], [4.1, 2.361, 19.131], [5.461, 7.584, 23.179], [1.96, 2.335, 23.181], [0.21, 8.88, 23.557], [9.02, 9.146, 19.418], [3.791, 4.974, 19.898], [9.188, 5.178, 17.593], [8.96, 0.859, 21.791], [6.207, 7.448, 15.44], [5.459, 8.833, 21.594], [7.286, 0.72, 17.786], [7.248, 10.234, 19.891], [5.461, 6.11, 21.789], [8.528, 9.686, 17.607], [7.208, 8.881, 23.554], [10.114, 10.464, 15.475], [7.21, 3.632, 23.555], [10.12, 2.681, 15.764], [0.207, 3.631, 23.552], [0.21, 4.999, 22.079], [8.961, 7.584, 23.182], [8.961, 6.111, 21.792], [0.263, 10.037, 20.007], [8.817, 5.998, 19.387], [7.825, 4.252, 15.09], [0.667, 6.082, 16.864], [3.704, 2.361, 13.215], [3.021, 6.7, 13.483], [3.516, 10.085, 19.974], [1.76, 8.716, 16.379], [3.14, 8.428, 13.672], [3.143, 1.799, 11.7], [0.161, 7.983, 16.113], [9.337, 1.295, 13.472], [2.727, 7.245, 16.334], [2.003, 4.165, 19.275], [9.908, 2.518, 19.957], [5.808, 10.153, 14.299], [7.895, 6.69, 9.902], [5.185, 5.916, 14.76], [7.949, 1.477, 15.893], [5.528, 10.282, 17.913], [2.932, 1.227, 16.69], [1.58, 3.55, 15.306]]}, "structure_after_r2SCAN": {"cell_angstrom": [10.5, 10.5, 29.0], "elements": "O O O O O O Si O Si Si Si O O O O O Si Si Si O O O O O O Si Si Si O O O Si O O O O Si O O O O Si O O O O Si Si O O Si Si O O Si O O O O O Si Si Si Si O O O Si O O O Si O O Hf O O Hf Hf Hf O O O Hf O O O O Hf O O O Hf O O Hf O O O O Hf O Hf O O Hf O O O O O O Hf Hf Hf O Hf Hf O O O Hf Hf O Hf O O O Hf O Hf O O O O O O O O Hf Hf O O Hf O In Al O O Al Al O O O O In In Al O O O O O In", "tags": "01000110010010111010110110011101111010000110111101110000110000011010101022221112112112212212212122211122122221112211111112221112121121212122221111111111111111111111", "positions_angstrom": [[2.609, 7.785, 8.429], [7.394, 4.615, 11.401], [5.663, 5.964, 8.646], [4.306, 8.141, 6.481], [8.296, 1.01, 6.318], [10.341, 8.558, 13.153], [9.354, 2.234, 11.962], [8.242, 5.737, 7.641], [5.286, 4.387, 8.58], [8.636, 5.575, 10.842], [10.488, 8.053, 6.595], [6.395, 3.799, 7.571], [2.712, 9.357, 14.82], [2.153, 3.563, 5.861], [5.371, 3.702, 10.024], [1.692, 0.783, 9.522], [9.573, 1.222, 14.771], [8.825, 5.439, 6.155], [1.261, 7.294, 9.204], [3.838, 4.085, 7.918], [3.952, 1.634, 9.074], [2.097, 5.98, 18.485], [0.274, 1.742, 6.151], [5.621, 2.653, 12.368], [2.256, 9.21, 12.245], [6.728, 1.001, 6.648], [0.624, 3.317, 6.395], [2.692, 1.932, 10.088], [0.946, 7.64, 10.736], [10.407, 9.923, 10.844], [6.477, 1.127, 8.276], [5.204, 0.623, 9.134], [4.112, 7.207, 19.129], [5.713, 0.536, 10.663], [4.919, 5.181, 12.134], [6.797, 8.0, 7.665], [0.769, 4.315, 9.426], [1.538, 8.068, 6.077], [9.853, 0.628, 8.346], [2.889, 5.972, 6.406], [6.051, 10.086, 6.224], [4.092, 5.415, 13.518], [10.23, 1.96, 10.646], [4.785, 4.361, 5.501], [1.914, 3.372, 10.111], [1.497, 5.717, 9.223], [3.033, 0.478, 14.975], [0.115, 0.634, 9.788], [9.567, 6.902, 5.857], [9.795, 4.686, 10.089], [6.533, 1.301, 11.794], [0.726, 8.859, 11.796], [9.976, 4.324, 5.825], [4.895, 9.647, 8.546], [7.15, 6.618, 8.458], [6.222, 2.207, 5.664], [5.026, 8.513, 13.819], [2.246, 4.062, 16.876], [7.487, 4.775, 5.392], [0.604, 3.731, 7.95], [3.409, 4.463, 6.384], [5.507, 8.925, 7.227], [6.265, 3.812, 5.95], [5.889, 4.099, 11.486], [6.836, 0.27, 12.937], [0.049, 7.833, 8.247], [9.678, 3.629, 12.671], [2.859, 7.511, 6.846], [9.146, 6.254, 12.194], [9.984, 9.557, 6.246], [7.866, 2.03, 11.332], [9.77, 0.587, 6.739], [9.208, 3.031, 21.251], [2.215, 8.282, 21.258], [7.459, 9.695, 21.736], [3.959, 0.636, 23.265], [10.715, 4.185, 19.602], [2.95, 0.456, 18.444], [8.213, 3.143, 16.469], [5.71, 1.782, 22.839], [10.411, 7.004, 18.842], [4.486, 0.761, 14.19], [3.964, 8.327, 23.216], [4.081, 5.857, 17.617], [8.199, 6.97, 14.828], [2.212, 5.56, 21.448], [7.461, 5.886, 23.26], [5.548, 4.531, 17.452], [7.46, 4.445, 21.735], [2.211, 3.032, 21.254], [0.429, 5.139, 14.823], [5.714, 3.029, 21.252], [3.96, 9.694, 21.74], [3.42, 3.906, 13.806], [9.21, 8.28, 21.254], [9.181, 5.152, 13.848], [0.462, 5.886, 23.263], [5.709, 0.308, 21.451], [7.461, 0.637, 23.261], [2.247, 1.618, 14.114], [2.074, 7.843, 19.256], [2.252, 9.034, 17.653], [9.21, 1.783, 22.836], [3.962, 3.077, 23.21], [1.371, 1.626, 18.891], [2.213, 7.031, 22.84], [2.211, 0.309, 21.45], [0.46, 0.637, 23.263], [3.962, 5.884, 23.261], [8.958, 1.452, 17.887], [6.93, 9.415, 15.326], [7.725, 7.11, 19.068], [0.461, 9.696, 21.739], [3.961, 4.445, 21.734], [9.535, 8.587, 14.972], [6.645, 2.164, 17.447], [5.674, 3.244, 18.904], [5.773, 8.397, 18.951], [7.51, 4.201, 19.604], [5.688, 7.265, 17.124], [4.123, 1.952, 18.875], [5.711, 7.032, 22.836], [2.211, 1.782, 22.838], [0.46, 8.328, 23.214], [9.205, 8.653, 19.023], [4.031, 4.471, 19.55], [9.287, 4.738, 17.303], [9.21, 0.306, 21.448], [6.246, 7.354, 15.236], [5.709, 8.28, 21.252], [7.399, 0.175, 17.117], [7.495, 9.676, 19.578], [5.711, 5.557, 21.446], [8.79, 9.128, 17.143], [7.458, 8.328, 23.211], [10.287, 10.399, 15.28], [7.461, 3.079, 23.212], [10.154, 2.576, 15.476], [0.458, 3.079, 23.21], [0.46, 4.447, 21.736], [9.211, 7.032, 22.839], [9.212, 5.559, 21.449], [0.507, 9.435, 19.657], [8.971, 5.526, 19.095], [7.806, 4.152, 14.878], [0.808, 5.738, 16.821], [3.785, 2.248, 13.095], [3.051, 6.612, 13.284], [3.846, 9.591, 19.664], [2.156, 8.261, 16.108], [3.293, 8.324, 13.31], [3.199, 1.744, 11.589], [0.49, 7.698, 15.934], [9.588, 1.162, 13.161], [3.023, 6.78, 16.159], [2.249, 3.554, 18.963], [9.944, 2.124, 19.446], [5.848, 10.059, 14.09], [7.892, 6.692, 9.903], [5.198, 5.8, 14.64], [8.044, 1.307, 15.406], [5.664, 9.926, 17.71], [3.046, 0.867, 16.496], [1.594, 3.393, 15.025]]}, "run_times": ["melt and quench of 2 cells with the learned potential PET-MAD, 64 runs (164 atoms): 1,983 to 5,738 s each on 4 vCPUs (AMD EPYC, Intel Xeon).", "r²SCAN relaxation, 128 runs (164 atoms): 97 to 1,461 s each on 16 vCPUs (AMD EPYC, Intel Xeon).", "HSE06 single point, 4 runs (164 atoms): 412 to 609 s each on 16 vCPUs (AMD EPYC)."]}